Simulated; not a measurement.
{"material": "TiAl on CdS(000-1)", "family": "semiconductors under one contact", "design": {"semiconductor": "CdS", "face": "(000-1)", "contact": "TiAl"}, "name": "TiAl on CdS(000-1)", "semiconductor": "CdS", "semiconductor_face": "(000-1)", "contact": "TiAl", "contact_structure": "L1₀", "contact_space_group": "P4/mmm", "spin": "none, so any magnetic order is left out", "terminating_element": null, "segregated_element": null, "method": "Periodic cells of alternating semiconductor and contact, each with two interfaces and its own orientation of the contact, which takes the strain. The learned potential PET-MAD chose each cell's endings and arrangement. Our DFT code then relaxed all but the semiconductor's middle in r²SCAN (PAW, 480 eV). A barrier joins r²SCAN's Fermi level to the bulk's HSE06 band edges through the electrostatic potential in that middle, with spin–orbit coupling in the valence edge. It is the named face's, and the interface energy is the mean of that face's and the opposite one's. The interface energy is against the bulk semiconductor and the strained contact, whose strain energy is the learned potential's, at the chemical potentials given, which are in the middle of any range that is left free, and against the pure element for any added atoms. That with no reservoir has each cell at the potentials that favour it least, of those that the two crystals allow. A relaxation has settled once its forces are under 0.12 eV/Å and the next step promises under 0.03 eV, or once they are under 0.35 eV/Å and two steps have gained under 0.03 eV.", "check_against_measurements": {"summary": "The calculated electron barriers were compared with 84 published values, for cleanly laid metals and a few silicides on 16 semiconductors, and their difference between two semiconductors under one contact was 0.42 eV off (root mean square), or 0.38 eV without two partly finished cases. Diamond, SiC, GaN and ZnO were then set aside, as their barriers had been 0.6 to 1.2 eV off in separate checks of changing the contact, and on the other eleven it was 0.30 eV off, against 0.58 eV for predicting none, with barriers that were 0.16 eV too low on average, and nearly 0.4 eV on ZnS, ZnTe and CdTe. The difference between two contacts on one III–V crystal was worse than predicting none, and so was that between two nitrides or other such compounds on Si or Ge. On Ge, counting a later comparison, six of the seven contacts that were calculated under 0.35 eV measure 0.49 to 0.60. The ordered alloys, InAs, GaSb, AlSb, AlP, BP, BAs, BeTe, CdSe, the polar faces of CdS, compound contacts on any of these but Si and Ge, hole barriers, interface energies and the effect of changing the face are unchecked.", "properties": {"electron barrier": {"bar": "missed, with an error in a change of 0.42 eV, against a bar of 0.40 and 1.50 for predicting no change, once two partly finished cases are counted", "least_change_taken_as_resolved": "0.45 eV"}}, "failed": {"a barrier's change between two contacts on one III–V crystal": "an error in a change of 0.22 eV, against a bar of 0.40 and 0.17 for predicting no change", "a barrier's change between two nitrides or other such compounds on Si or Ge": "an error in a change of 0.36 eV, against a bar of 0.40 and 0.26 for predicting no change"}}, "notes": ["on this polar face the barrier is rough, as the potential's slope in the semiconductor's middle is followed in a straight line to the face", "every interface is clean and at 0 K; the search lets the outer 3 to 4 Å of each crystal mix, which for a reactive metal can take up most or all of the contact, as that may be only 11 Å thick", "the search is short and can miss the lowest arrangement, and the barriers have no image lowering or band bending", "the k-mesh is shifted to leave out the zone's centre, so states at a band's very edge aren't sampled; a negative barrier means that the Fermi level lies in the band, and its size is rough", "VASP supplied the band edges' small steps from the k-mesh to the true extrema, and the spin–orbit shift", "the search could add or remove outer atoms, so the element that meets the contact needn't be the one that usually ends this face"], "caution": "Some of these results are doubtful; see the notes after them.", "electron_barrier_eV": 0.19, "hole_barrier_eV": 1.98, "hse06_band_gap_eV": 2.16, "interface_energy_J_per_m2": -0.09, "interface_energy_with_no_reservoir_J_per_m2": 0.71, "values_are": "means over the cells", "cells_without_a_result": 0, "barrier_standard_error_eV": 0.11, "barrier_standard_error_is": "from these cells' scatter", "chemical_potentials_against_the_elements_eV": {"Cd": -0.81, "S": -0.81, "Ti": -0.45, "Al": -0.45}, "cells": [{"contact_face": "(001)", "contact_strains_percent": [1.0, -5.7], "area_angstrom2": 90.4, "formula": "Al36Cd42S50Ti47", "electron_barrier_eV": 0.02, "hole_barrier_eV": 2.14, "interface_energy_J_per_m2": -0.34, "rough_electron_barrier_at_the_opposite_face_eV": -0.37, "depth_of_the_deepest_atom_whose_bonding_differs_from_the_bulks_angstrom": 4.1, "k_mesh": [4, 4, 1], "largest_force_eV_per_angstrom": 0.042, "relaxation_settled": true, "thickest_mixed_layer_angstrom": 0.9, "contact_atoms": 83, "contact_atoms_over_3.6_angstrom_from_the_semiconductors": 52, "structure_from_the_learned_potential": {"lattice_angstrom": [[-4.17, 7.223, 0.0], [-8.341, -7.223, 0.0], [4.738, 2.105, 39.258]], "species": ["Al", "Al", "Al", "Al", "Al", "Al", "Al", "Al", "Al", "Al", "Al", "Al", "Ti", "Ti", "Ti", "Ti", "Ti", "Ti", "Ti", "Ti", "Ti", "Ti", "Ti", "S", "S", "S", "S", "S", "S", "S", "Ti", "Cd", "Cd", "Cd", "Cd", "Cd", "Cd", "S", "S", "S", "S", "S", "S", "Cd", "Cd", "Cd", "Cd", "Cd", "Cd", "S", "S", "S", "S", "S", "S", "Cd", "Cd", "Cd", "Cd", "Cd", "Cd", "S", "S", "S", "S", "S", "S", "Cd", "Cd", "Cd", "Cd", "Cd", "Cd", "S", "S", "S", "S", "S", "S", "Cd", "Cd", "Cd", "Cd", "Cd", "Cd", "S", "S", "S", "S", "S", "S", "Cd", "Cd", "Cd", "Cd", "Cd", "Cd", "S", "S", "S", "S", "S", "S", "Cd", "Cd", "Cd", "Cd", "Cd", "Cd", "S", "S", "S", "S", "S", "S", "Ti", "Ti", "Ti", "Ti", "Ti", "Ti", "Ti", "Ti", "Ti", "Ti", "Ti", "S", "Al", "Al", "Al", "Al", "Al", "Al", "Al", "Al", "Al", "Al", "Al", "Al", "Ti", "Ti", "Ti", "Ti", "Ti", "Ti", "Ti", "Ti", "Ti", "Ti", "Ti", "Ti", "Al", "Al", "Al", "Al", "Al", "Al", "Al", "Al", "Al", "Al", "Al", "Al", "Ti", "Ti", "Ti", "Ti", "Ti", "Ti", "Ti", "Ti", "Ti", "Ti", "Ti", "Ti"], "cartesian_positions_angstrom": [[-3.316, -2.228, -14.959], [-4.783, 0.217, -14.935], [-7.186, -1.019, -14.925], [-9.557, -2.247, -14.916], [-5.03, 6.154, -14.915], [-5.825, -3.487, -14.901], [-10.98, 0.153, -14.898], [-8.56, 1.358, -14.89], [-2.309, 1.32, -14.89], [-3.654, 3.778, -14.879], [-8.182, -4.696, -14.876], [-6.1, 2.576, -14.876], [-5.339, -1.6, -13.017], [-8.012, 3.262, -13.001], [-2.895, -0.479, -12.942], [-10.078, -4.132, -12.952], [-0.39, 0.558, -12.79], [-5.353, 4.486, -12.744], [-4.334, 1.926, -12.72], [-10.353, 1.753, -12.675], [-7.846, -2.595, -12.664], [-10.932, -1.49, -12.63], [-6.926, 0.686, -12.633], [-8.948, -0.356, -11.718], [-8.334, -4.752, -11.37], [-5.573, -3.355, -11.345], [-3.296, 3.792, -11.321], [-4.726, -0.041, -11.274], [-6.445, 2.813, -11.254], [-1.414, -0.904, -11.094], [-3.432, -2.22, -10.772], [-8.44, -0.051, -9.135], [-10.431, -3.557, -8.976], [-0.098, 0.078, -8.952], [-6.294, -3.661, -8.793], [-4.185, 0.089, -8.668], [-5.996, 3.437, -8.636], [-4.035, -2.436, -8.2], [-10.456, 1.148, -8.135], [-8.341, -2.392, -8.13], [-2.12, 1.311, -8.063], [-6.389, 1.063, -8.028], [-4.117, 4.902, -8.01], [-10.426, 1.204, -5.5], [-4.17, -2.408, -5.5], [-8.341, -2.408, -5.5], [-6.256, 1.204, -5.5], [-4.17, 4.816, -5.5], [-2.085, 1.204, -5.5], [-8.341, 0.0, -4.666], [-6.256, 3.612, -4.666], [-6.256, -3.612, -4.666], [-4.17, 0.0, -4.666], [-2.085, 3.612, -4.666], [0.0, 0.0, -4.666], [-8.341, 0.0, -2.112], [-6.256, 3.612, -2.112], [-6.256, -3.612, -2.112], [-4.17, 0.0, -2.112], [-2.085, 3.612, -2.112], [0.0, 0.0, -2.112], [-10.426, 1.204, -1.277], [-4.17, -2.408, -1.277], [-8.341, -2.408, -1.277], [-6.256, 1.204, -1.277], [-4.17, 4.816, -1.277], [-2.085, 1.204, -1.277], [-10.426, 1.204, 1.277], [-4.17, -2.408, 1.277], [-8.341, -2.408, 1.277], [-6.256, 1.204, 1.277], [-4.17, 4.816, 1.277], [-2.085, 1.204, 1.277], [-8.341, 0.0, 2.112], [-6.256, 3.612, 2.112], [-6.256, -3.612, 2.112], [-4.17, 0.0, 2.112], [-2.085, 3.612, 2.112], [0.0, 0.0, 2.112], [-8.341, 0.0, 4.666], [-6.256, 3.612, 4.666], [-6.256, -3.612, 4.666], [-4.17, 0.0, 4.666], [-2.085, 3.612, 4.666], [0.0, 0.0, 4.666], [-10.426, 1.204, 5.5], [-4.17, -2.408, 5.5], [-8.341, -2.408, 5.5], [-6.256, 1.204, 5.5], [-4.17, 4.816, 5.5], [-2.085, 1.204, 5.5], [-6.316, 1.14, 7.999], [-4.122, 4.67, 8.002], [-8.281, -2.337, 8.03], [-4.118, -2.473, 8.033], [-10.418, 1.247, 8.035], [-2.153, 1.26, 8.068], [-4.215, 7.17, 8.627], [-4.212, -0.055, 8.853], [-6.228, 3.532, 8.91], [-6.231, -3.58, 8.952], [-10.318, -3.533, 9.0], [-8.4, 0.05, 9.01], [-4.712, 6.426, 10.893], [-6.192, 2.53, 11.272], [-4.788, 0.001, 11.31], [-9.831, -2.778, 11.361], [-5.823, -3.86, 11.42], [-8.484, 0.933, 11.425], [-4.148, 4.112, 11.96], [-2.276, 0.654, 12.031], [-10.874, -0.23, 12.316], [-8.307, -4.771, 12.323], [-7.25, -1.463, 12.341], [-3.37, -2.438, 12.463], [-2.228, 2.706, 13.681], [-6.442, 0.578, 13.686], [-8.143, 2.814, 13.797], [-0.527, 0.542, 13.839], [-10.55, 1.656, 13.827], [-5.624, 3.93, 13.922], [-3.129, -0.53, 13.934], [-5.418, -1.983, 13.935], [-9.072, -0.771, 13.931], [-3.25, 5.325, 13.942], [-7.882, -3.19, 14.001], [-4.401, 1.7, 14.012], [-5.219, 5.904, 15.904], [-8.647, 1.066, 15.926], [-9.743, -2.601, 15.938], [-5.886, -3.801, 15.955], [-3.479, -2.566, 15.967], [-11.09, -0.118, 15.963], [-7.265, -1.322, 15.974], [-8.331, -4.992, 15.989], [-3.814, 3.479, 16.021], [-6.302, 2.264, 16.037], [-4.871, -0.146, 16.051], [-2.37, 1.086, 16.044], [-5.719, 4.072, 18.027], [-3.271, 5.296, 18.053], [-9.172, -0.738, 18.03], [-6.745, 0.462, 18.083], [-4.334, 1.669, 18.129], [-1.922, 2.861, 18.095], [-7.826, -3.179, 18.035], [-5.392, -1.981, 18.07], [-2.946, -0.743, 18.04], [-0.492, 0.458, 18.082], [-6.41, -5.576, 18.089], [-8.169, 2.854, 18.094], [-3.462, -2.552, 20.162], [-5.202, 5.874, 20.162], [-11.107, -0.15, 20.173], [-8.671, 1.045, 20.164], [-6.241, 2.276, 20.164], [-3.815, 3.498, 20.168], [-9.717, -2.534, 20.155], [-7.283, -1.364, 20.157], [-4.851, -0.17, 20.169], [-2.422, 1.046, 20.166], [-8.333, -4.96, 20.166], [-5.901, -3.76, 20.171], [-5.723, 4.069, 22.269], [-3.275, 5.288, 22.288], [-9.161, -0.738, 22.257], [-6.739, 0.452, 22.242], [-4.327, 1.664, 22.246], [-1.917, 2.878, 22.231], [-7.829, -3.159, 22.247], [-5.383, -1.982, 22.295], [-2.952, -0.761, 22.26], [-0.534, 0.468, 22.275], [-6.418, -5.561, 22.257], [-8.142, 2.839, 22.25]]}, "structure_relaxed_in_r2scan": {"lattice_angstrom": [[-4.17, 7.223, 0.0], [-8.341, -7.223, 0.0], [4.747, 2.094, 39.227]], "species": ["Al", "Al", "Al", "Al", "Al", "Al", "Al", "Al", "Al", "Al", "Al", "Al", "Ti", "Ti", "Ti", "Ti", "Ti", "Ti", "Ti", "Ti", "Ti", "Ti", "Ti", "S", "S", "S", "S", "S", "S", "S", "Ti", "Cd", "Cd", "Cd", "Cd", "Cd", "Cd", "S", "S", "S", "S", "S", "S", "Cd", "Cd", "Cd", "Cd", "Cd", "Cd", "S", "S", "S", "S", "S", "S", "Cd", "Cd", "Cd", "Cd", "Cd", "Cd", "S", "S", "S", "S", "S", "S", "Cd", "Cd", "Cd", "Cd", "Cd", "Cd", "S", "S", "S", "S", "S", "S", "Cd", "Cd", "Cd", "Cd", "Cd", "Cd", "S", "S", "S", "S", "S", "S", "Cd", "Cd", "Cd", "Cd", "Cd", "Cd", "S", "S", "S", "S", "S", "S", "Cd", "Cd", "Cd", "Cd", "Cd", "Cd", "S", "S", "S", "S", "S", "S", "Ti", "Ti", "Ti", "Ti", "Ti", "Ti", "Ti", "Ti", "Ti", "Ti", "Ti", "S", "Al", "Al", "Al", "Al", "Al", "Al", "Al", "Al", "Al", "Al", "Al", "Al", "Ti", "Ti", "Ti", "Ti", "Ti", "Ti", "Ti", "Ti", "Ti", "Ti", "Ti", "Ti", "Al", "Al", "Al", "Al", "Al", "Al", "Al", "Al", "Al", "Al", "Al", "Al", "Ti", "Ti", "Ti", "Ti", "Ti", "Ti", "Ti", "Ti", "Ti", "Ti", "Ti", "Ti"], "cartesian_positions_angstrom": [[-3.329, -2.232, -14.967], [-4.796, 0.207, -14.94], [-7.186, -1.029, -14.951], [-9.555, -2.246, -14.947], [-5.034, 6.171, -14.927], [-5.824, -3.485, -14.914], [-10.987, 0.159, -14.92], [-8.558, 1.358, -14.914], [-2.314, 1.321, -14.87], [-3.664, 3.794, -14.882], [-8.182, -4.692, -14.884], [-6.114, 2.573, -14.896], [-5.372, -1.597, -13.021], [-7.982, 3.258, -13.003], [-2.903, -0.513, -12.957], [-10.079, -4.102, -12.975], [-0.364, 0.56, -12.796], [-5.339, 4.532, -12.77], [-4.414, 1.938, -12.753], [-10.342, 1.768, -12.721], [-7.869, -2.576, -12.696], [-10.956, -1.492, -12.689], [-6.993, 0.658, -12.654], [-8.976, -0.4, -11.651], [-8.331, -4.72, -11.364], [-5.551, -3.372, -11.334], [-3.308, 3.79, -11.321], [-4.679, -0.036, -11.262], [-6.424, 2.791, -11.259], [-1.427, -0.87, -11.08], [-3.417, -2.181, -10.778], [-8.432, -0.058, -9.113], [-10.413, -3.582, -9.017], [-0.069, 0.042, -9.018], [-6.298, -3.674, -8.841], [-4.152, 0.053, -8.696], [-5.999, 3.438, -8.697], [-4.058, -2.48, -8.151], [-10.461, 1.14, -8.105], [-8.341, -2.407, -8.097], [-2.09, 1.289, -8.038], [-6.362, 1.049, -8.013], [-4.103, 4.878, -7.99], [-10.426, 1.204, -5.5], [-4.17, -2.408, -5.5], [-8.341, -2.408, -5.5], [-6.256, 1.204, -5.5], [-4.17, 4.816, -5.5], [-2.085, 1.204, -5.5], [-8.341, 0.0, -4.666], [-6.256, 3.612, -4.666], [-6.256, -3.612, -4.666], [-4.17, 0.0, -4.666], [-2.085, 3.612, -4.666], [0.0, 0.0, -4.666], [-8.341, 0.0, -2.112], [-6.256, 3.612, -2.112], [-6.256, -3.612, -2.112], [-4.17, 0.0, -2.112], [-2.085, 3.612, -2.112], [0.0, 0.0, -2.112], [-10.426, 1.204, -1.277], [-4.17, -2.408, -1.277], [-8.341, -2.408, -1.277], [-6.256, 1.204, -1.277], [-4.17, 4.816, -1.277], [-2.085, 1.204, -1.277], [-10.426, 1.204, 1.277], [-4.17, -2.408, 1.277], [-8.341, -2.408, 1.277], [-6.256, 1.204, 1.277], [-4.17, 4.816, 1.277], [-2.085, 1.204, 1.277], [-8.341, 0.0, 2.112], [-6.256, 3.612, 2.112], [-6.256, -3.612, 2.112], [-4.17, 0.0, 2.112], [-2.085, 3.612, 2.112], [0.0, 0.0, 2.112], [-8.341, 0.0, 4.666], [-6.256, 3.612, 4.666], [-6.256, -3.612, 4.666], [-4.17, 0.0, 4.666], [-2.085, 3.612, 4.666], [0.0, 0.0, 4.666], [-10.426, 1.204, 5.5], [-4.17, -2.408, 5.5], [-8.341, -2.408, 5.5], [-6.256, 1.204, 5.5], [-4.17, 4.816, 5.5], [-2.085, 1.204, 5.5], [-6.304, 1.146, 8.023], [-4.1, 4.688, 8.024], [-8.289, -2.325, 8.06], [-4.106, -2.466, 8.054], [-10.411, 1.272, 8.06], [-2.143, 1.296, 8.096], [-4.205, 7.192, 8.588], [-4.193, -0.047, 8.83], [-6.214, 3.542, 8.894], [-6.229, -3.56, 8.969], [-10.315, -3.517, 9.028], [-8.399, 0.067, 9.015], [-4.794, 6.399, 10.857], [-6.16, 2.519, 11.309], [-4.776, 0.045, 11.338], [-9.872, -2.78, 11.498], [-5.845, -3.819, 11.496], [-8.496, 0.977, 11.48], [-4.233, 4.173, 11.944], [-2.262, 0.662, 12.05], [-10.907, -0.228, 12.304], [-8.292, -4.796, 12.328], [-7.221, -1.425, 12.316], [-3.387, -2.425, 12.482], [-2.187, 2.648, 13.785], [-6.392, 0.606, 13.715], [-8.13, 2.814, 13.837], [-0.511, 0.537, 13.883], [-10.555, 1.645, 13.846], [-5.617, 3.911, 13.968], [-3.176, -0.511, 13.954], [-5.455, -1.985, 13.986], [-9.012, -0.735, 13.936], [-3.152, 5.278, 13.953], [-7.937, -3.192, 14.01], [-4.379, 1.742, 14.109], [-5.198, 5.884, 15.886], [-8.659, 1.066, 15.955], [-9.731, -2.588, 15.956], [-5.903, -3.8, 15.957], [-3.485, -2.574, 15.984], [-11.074, -0.136, 15.972], [-7.276, -1.329, 15.992], [-8.329, -5.009, 16.004], [-3.785, 3.466, 16.047], [-6.313, 2.253, 16.059], [-4.874, -0.176, 16.081], [-2.355, 1.047, 16.071], [-5.706, 4.069, 17.994], [-3.254, 5.288, 18.059], [-9.163, -0.734, 18.036], [-6.743, 0.454, 18.085], [-4.33, 1.656, 18.152], [-1.913, 2.85, 18.102], [-7.836, -3.189, 18.039], [-5.41, -1.999, 18.051], [-2.948, -0.76, 18.049], [-0.478, 0.438, 18.073], [-6.412, -5.572, 18.099], [-8.18, 2.845, 18.1], [-3.461, -2.566, 20.143], [-5.198, 5.854, 20.145], [-11.102, -0.16, 20.159], [-8.673, 1.039, 20.152], [-6.238, 2.274, 20.14], [-3.81, 3.496, 20.146], [-9.71, -2.539, 20.145], [-7.28, -1.374, 20.15], [-4.855, -0.197, 20.152], [-2.412, 1.028, 20.147], [-8.327, -4.969, 20.15], [-5.904, -3.76, 20.164], [-5.716, 4.06, 22.252], [-3.268, 5.277, 22.252], [-9.162, -0.736, 22.236], [-6.729, 0.446, 22.213], [-4.319, 1.658, 22.166], [-1.915, 2.864, 22.19], [-7.829, -3.164, 22.242], [-5.385, -1.996, 22.285], [-2.949, -0.781, 22.207], [-0.529, 0.456, 22.236], [-6.421, -5.563, 22.227], [-8.142, 2.832, 22.205]]}}, {"contact_face": "(201)", "contact_strains_percent": [1.4, -3.7], "area_angstrom2": 105.4, "formula": "Al40Cd48S59Ti42", "electron_barrier_eV": 0.39, "hole_barrier_eV": 1.78, "interface_energy_J_per_m2": 0.05, "rough_electron_barrier_at_the_opposite_face_eV": -0.49, "depth_of_the_deepest_atom_whose_bonding_differs_from_the_bulks_angstrom": 3.7, "k_mesh": [4, 2, 1], "largest_force_eV_per_angstrom": 0.063, "relaxation_settled": true, "thickest_mixed_layer_angstrom": 0.6, "contact_atoms": 82, "contact_atoms_over_3.6_angstrom_from_the_semiconductors": 46, "structure_from_the_learned_potential": {"lattice_angstrom": [[6.256, 3.612, 0.0], [-10.426, 10.835, 0.0], [3.871, -3.257, 37.569]], "species": ["Al", "Al", "Al", "Al", "Al", "Al", "Ti", "Ti", "Ti", "Ti", "Ti", "Ti", "Al", "Al", "Al", "Al", "Al", "Al", "Ti", "Ti", "Ti", "Ti", "Ti", "S", "S", "S", "S", "S", "S", "Ti", "S", "S", "S", "Cd", "Cd", "Cd", "Cd", "Cd", "Cd", "Cd", "S", "S", "S", "S", "S", "S", "S", "Cd", "Cd", "Cd", "Cd", "Cd", "Cd", "Cd", "S", "S", "S", "S", "S", "S", "S", "Cd", "Cd", "Cd", "Cd", "Cd", "Cd", "Cd", "S", "S", "S", "S", "S", "S", "S", "Cd", "Cd", "Cd", "Cd", "Cd", "Cd", "Cd", "S", "S", "S", "S", "S", "S", "S", "Cd", "Cd", "Cd", "Cd", "Cd", "Cd", "Cd", "S", "S", "S", "S", "S", "S", "S", "Cd", "Cd", "Cd", "Cd", "Cd", "Cd", "Cd", "S", "S", "S", "S", "S", "S", "S", "Cd", "Cd", "Cd", "Cd", "Cd", "Cd", "S", "S", "S", "S", "S", "S", "Al", "Al", "Al", "Al", "Ti", "S", "S", "Ti", "Ti", "Ti", "Ti", "Ti", "Al", "Al", "Al", "Al", "Al", "Al", "Ti", "Ti", "Ti", "Ti", "Ti", "Ti", "Al", "Al", "Al", "Al", "Al", "Al", "Ti", "Ti", "Ti", "Ti", "Ti", "Ti", "Al", "Al", "Al", "Al", "Al", "Al", "Ti", "Ti", "Ti", "Ti", "Ti", "Ti", "Al", "Al", "Al", "Al", "Al", "Al", "Ti", "Ti", "Ti", "Ti", "Ti", "Ti"], "cartesian_positions_angstrom": [[-1.782, 1.883, -15.038], [2.043, 1.203, -15.045], [-6.885, 7.317, -15.033], [0.616, 6.101, -14.978], [-4.517, 11.572, -15.037], [-3.135, 6.716, -14.971], [2.359, 4.034, -14.197], [-2.856, 9.551, -14.159], [-1.489, 4.532, -14.041], [-6.577, 10.094, -14.121], [-10.558, 10.565, -14.0], [-5.232, 5.23, -13.921], [-8.598, 8.6, -13.642], [0.288, 2.324, -13.364], [-3.726, 3.096, -13.319], [-6.492, 12.733, -13.31], [-1.083, 7.347, -13.243], [-4.906, 8.046, -13.258], [-1.077, 10.217, -12.296], [0.662, 4.987, -12.23], [4.134, 4.762, -12.222], [-8.675, 10.832, -12.134], [-4.187, 11.535, -12.092], [-1.064, 3.366, -11.714], [2.244, 2.982, -11.816], [-3.296, 9.251, -11.732], [-6.369, 10.945, -11.644], [-5.059, 6.515, -11.448], [-4.701, 13.926, -11.396], [0.931, 7.814, -11.326], [-1.006, 6.498, -11.091], [-8.318, 8.51, -11.086], [2.382, 6.008, -10.842], [2.134, 3.694, -8.974], [-6.273, 10.812, -8.896], [-2.068, 10.917, -8.764], [-4.124, 7.288, -9.018], [-10.385, 10.816, -8.798], [-2.07, 3.581, -8.97], [-0.052, 7.166, -8.532], [-4.148, 4.854, -8.156], [2.102, 1.26, -8.169], [-4.223, 12.028, -8.049], [-0.003, 4.718, -8.05], [-2.125, 8.497, -8.07], [-6.174, 8.445, -8.077], [4.217, 4.808, -8.068], [-8.341, 12.039, -5.5], [-6.256, 8.427, -5.5], [-4.17, 12.039, -5.5], [-4.17, 4.816, -5.5], [-2.085, 8.427, -5.5], [4.17, 4.816, -5.5], [0.0, 4.816, -5.5], [-6.256, 10.835, -4.666], [-4.17, 7.223, -4.666], [-2.085, 10.835, -4.666], [-2.085, 3.612, -4.666], [0.0, 7.223, -4.666], [0.0, 0.0, -4.666], [2.085, 3.612, -4.666], [-6.256, 10.835, -2.112], [-4.17, 7.223, -2.112], [-2.085, 10.835, -2.112], [-2.085, 3.612, -2.112], [0.0, 7.223, -2.112], [0.0, 0.0, -2.112], [2.085, 3.612, -2.112], [-8.341, 12.039, -1.277], [-6.256, 8.427, -1.277], [-4.17, 12.039, -1.277], [-4.17, 4.816, -1.277], [-2.085, 8.427, -1.277], [4.17, 4.816, -1.277], [0.0, 4.816, -1.277], [-8.341, 12.039, 1.277], [-6.256, 8.427, 1.277], [-4.17, 12.039, 1.277], [-4.17, 4.816, 1.277], [-2.085, 8.427, 1.277], [4.17, 4.816, 1.277], [0.0, 4.816, 1.277], [-6.256, 10.835, 2.112], [-4.17, 7.223, 2.112], [-2.085, 10.835, 2.112], [-2.085, 3.612, 2.112], [0.0, 7.223, 2.112], [0.0, 0.0, 2.112], [2.085, 3.612, 2.112], [-6.256, 10.835, 4.666], [-4.17, 7.223, 4.666], [-2.085, 10.835, 4.666], [-2.085, 3.612, 4.666], [0.0, 7.223, 4.666], [0.0, 0.0, 4.666], [2.085, 3.612, 4.666], [-8.341, 12.039, 5.5], [-6.256, 8.427, 5.5], [-4.17, 12.039, 5.5], [-4.17, 4.816, 5.5], [-2.085, 8.427, 5.5], [4.17, 4.816, 5.5], [0.0, 4.816, 5.5], [-6.266, 8.633, 7.977], [2.184, 1.28, 8.009], [-4.311, 4.755, 8.01], [-2.195, 8.414, 8.045], [-0.025, 4.824, 8.043], [4.244, 4.743, 8.062], [-4.063, 12.122, 8.113], [-2.164, 3.56, 8.733], [-4.306, 7.168, 8.844], [-1.977, 10.809, 8.92], [2.1, 3.645, 8.953], [-10.276, 10.914, 8.972], [-0.171, 7.204, 8.994], [-6.172, 10.981, 9.035], [-6.261, 6.795, 10.467], [-2.852, 3.96, 11.199], [-1.037, 5.988, 11.201], [0.884, 0.622, 11.419], [2.386, 3.435, 11.49], [-6.619, 11.518, 11.535], [1.506, 5.944, 11.898], [-2.612, 8.192, 12.133], [4.763, 4.869, 12.151], [-6.336, 8.821, 12.186], [-3.926, 12.432, 12.206], [-5.306, 5.829, 12.601], [4.63, 2.895, 13.397], [-8.211, 9.667, 13.458], [-4.341, 9.05, 13.5], [-0.782, 8.33, 13.601], [-2.983, 6.492, 13.857], [0.624, 3.576, 13.989], [-2.945, 3.968, 14.071], [2.363, 1.544, 14.068], [1.16, 6.115, 14.236], [-6.466, 7.406, 14.252], [-1.319, 2.067, 14.403], [-4.054, 11.662, 14.409], [-6.232, 10.26, 15.283], [-10.049, 10.823, 15.311], [-2.37, 9.642, 15.33], [2.823, 4.157, 15.386], [-1.071, 4.801, 15.472], [-4.942, 5.302, 15.495], [-4.487, 8.05, 16.051], [-5.972, 12.956, 16.055], [-0.817, 7.414, 16.069], [-8.302, 8.727, 16.112], [0.685, 2.614, 16.275], [3.071, 6.756, 16.333], [-0.42, 10.176, 17.088], [-2.885, 5.944, 17.119], [-4.229, 10.793, 17.09], [4.821, 4.733, 17.144], [-8.031, 11.387, 17.07], [0.951, 5.349, 17.161], [-3.92, 13.479, 17.996], [-6.35, 9.256, 17.991], [2.684, 3.245, 18.042], [1.257, 8.021, 18.061], [-1.15, 3.822, 18.051], [-2.551, 8.649, 18.006], [-2.245, 11.356, 18.891], [-4.675, 7.129, 18.855], [-6.055, 11.953, 18.885], [2.983, 5.911, 18.984], [0.557, 1.703, 18.953], [-0.859, 6.524, 18.896], [4.671, 3.797, 19.851], [-8.174, 10.426, 19.816], [0.859, 4.399, 19.867], [-0.571, 9.236, 19.792], [-2.941, 4.996, 19.824], [-4.377, 9.818, 19.804], [-4.066, 12.518, 20.705], [-6.525, 8.303, 20.743], [2.543, 2.275, 20.77], [1.169, 7.112, 20.729], [-1.256, 2.873, 20.791], [-2.654, 7.696, 20.711], [2.869, 4.974, 21.68], [0.406, 0.767, 21.654], [-0.925, 5.589, 21.657], [-2.393, 10.368, 21.633], [-4.787, 6.209, 21.473], [-6.203, 10.984, 21.651]]}, "structure_relaxed_in_r2scan": {"lattice_angstrom": [[6.256, 3.612, 0.0], [-10.426, 10.835, 0.0], [3.863, -3.245, 37.587]], "species": ["Al", "Al", "Al", "Al", "Al", "Al", "Ti", "Ti", "Ti", "Ti", "Ti", "Ti", "Al", "Al", "Al", "Al", "Al", "Al", "Ti", "Ti", "Ti", "Ti", "Ti", "S", "S", "S", "S", "S", "S", "Ti", "S", "S", "S", "Cd", "Cd", "Cd", "Cd", "Cd", "Cd", "Cd", "S", "S", "S", "S", "S", "S", "S", "Cd", "Cd", "Cd", "Cd", "Cd", "Cd", "Cd", "S", "S", "S", "S", "S", "S", "S", "Cd", "Cd", "Cd", "Cd", "Cd", "Cd", "Cd", "S", "S", "S", "S", "S", "S", "S", "Cd", "Cd", "Cd", "Cd", "Cd", "Cd", "Cd", "S", "S", "S", "S", "S", "S", "S", "Cd", "Cd", "Cd", "Cd", "Cd", "Cd", "Cd", "S", "S", "S", "S", "S", "S", "S", "Cd", "Cd", "Cd", "Cd", "Cd", "Cd", "Cd", "S", "S", "S", "S", "S", "S", "S", "Cd", "Cd", "Cd", "Cd", "Cd", "Cd", "S", "S", "S", "S", "S", "S", "Al", "Al", "Al", "Al", "Ti", "S", "S", "Ti", "Ti", "Ti", "Ti", "Ti", "Al", "Al", "Al", "Al", "Al", "Al", "Ti", "Ti", "Ti", "Ti", "Ti", "Ti", "Al", "Al", "Al", "Al", "Al", "Al", "Ti", "Ti", "Ti", "Ti", "Ti", "Ti", "Al", "Al", "Al", "Al", "Al", "Al", "Ti", "Ti", "Ti", "Ti", "Ti", "Ti", "Al", "Al", "Al", "Al", "Al", "Al", "Ti", "Ti", "Ti", "Ti", "Ti", "Ti"], "cartesian_positions_angstrom": [[-1.796, 1.866, -15.049], [2.035, 1.206, -15.06], [-6.889, 7.321, -15.049], [0.588, 6.069, -15.011], [-4.511, 11.597, -15.061], [-3.126, 6.716, -14.998], [2.353, 4.018, -14.207], [-2.893, 9.578, -14.18], [-1.538, 4.519, -14.042], [-6.536, 10.073, -14.122], [-10.574, 10.561, -14.015], [-5.212, 5.219, -13.948], [-8.602, 8.654, -13.662], [0.245, 2.336, -13.385], [-3.76, 3.055, -13.351], [-6.479, 12.731, -13.326], [-1.072, 7.332, -13.268], [-4.916, 8.01, -13.288], [-1.05, 10.261, -12.351], [0.638, 4.976, -12.244], [4.125, 4.743, -12.214], [-8.618, 10.96, -12.21], [-4.17, 11.608, -12.106], [-1.089, 3.378, -11.732], [2.194, 2.934, -11.79], [-3.236, 9.297, -11.766], [-6.334, 10.944, -11.633], [-5.07, 6.548, -11.4], [-4.624, 14.001, -11.382], [0.956, 7.838, -11.358], [-1.01, 6.544, -11.09], [-8.299, 8.54, -11.063], [2.388, 5.999, -10.83], [2.12, 3.666, -8.995], [-6.28, 10.792, -8.958], [-2.086, 10.912, -8.794], [-4.14, 7.29, -9.034], [-10.396, 10.803, -8.819], [-2.104, 3.57, -8.988], [-0.066, 7.153, -8.606], [-4.169, 4.851, -8.116], [2.099, 1.24, -8.135], [-4.246, 12.019, -8.024], [-0.018, 4.696, -8.039], [-2.134, 8.491, -8.048], [-6.19, 8.443, -8.041], [4.201, 4.793, -8.049], [-8.341, 12.039, -5.5], [-6.256, 8.427, -5.5], [-4.17, 12.039, -5.5], [-4.17, 4.816, -5.5], [-2.085, 8.427, -5.5], [4.17, 4.816, -5.5], [0.0, 4.816, -5.5], [-6.256, 10.835, -4.666], [-4.17, 7.223, -4.666], [-2.085, 10.835, -4.666], [-2.085, 3.612, -4.666], [0.0, 7.223, -4.666], [0.0, 0.0, -4.666], [2.085, 3.612, -4.666], [-6.256, 10.835, -2.112], [-4.17, 7.223, -2.112], [-2.085, 10.835, -2.112], [-2.085, 3.612, -2.112], [0.0, 7.223, -2.112], [0.0, 0.0, -2.112], [2.085, 3.612, -2.112], [-8.341, 12.039, -1.277], [-6.256, 8.427, -1.277], [-4.17, 12.039, -1.277], [-4.17, 4.816, -1.277], [-2.085, 8.427, -1.277], [4.17, 4.816, -1.277], [0.0, 4.816, -1.277], [-8.341, 12.039, 1.277], [-6.256, 8.427, 1.277], [-4.17, 12.039, 1.277], [-4.17, 4.816, 1.277], [-2.085, 8.427, 1.277], [4.17, 4.816, 1.277], [0.0, 4.816, 1.277], [-6.256, 10.835, 2.112], [-4.17, 7.223, 2.112], [-2.085, 10.835, 2.112], [-2.085, 3.612, 2.112], [0.0, 7.223, 2.112], [0.0, 0.0, 2.112], [2.085, 3.612, 2.112], [-6.256, 10.835, 4.666], [-4.17, 7.223, 4.666], [-2.085, 10.835, 4.666], [-2.085, 3.612, 4.666], [0.0, 7.223, 4.666], [0.0, 0.0, 4.666], [2.085, 3.612, 4.666], [-8.341, 12.039, 5.5], [-6.256, 8.427, 5.5], [-4.17, 12.039, 5.5], [-4.17, 4.816, 5.5], [-2.085, 8.427, 5.5], [4.17, 4.816, 5.5], [0.0, 4.816, 5.5], [-6.271, 8.665, 7.996], [2.172, 1.268, 8.029], [-4.308, 4.785, 8.029], [-2.217, 8.406, 8.059], [-0.01, 4.824, 8.057], [4.249, 4.752, 8.085], [-4.107, 12.129, 8.153], [-2.161, 3.582, 8.716], [-4.335, 7.19, 8.85], [-1.989, 10.817, 8.876], [2.104, 3.644, 8.921], [-10.287, 10.916, 8.982], [-0.173, 7.218, 8.972], [-6.204, 10.986, 9.091], [-6.344, 6.765, 10.497], [-2.862, 3.955, 11.204], [-1.032, 6.0, 11.208], [0.891, 0.674, 11.492], [2.324, 3.398, 11.517], [-6.617, 11.54, 11.688], [1.49, 5.932, 11.871], [-2.598, 8.219, 12.102], [4.732, 4.836, 12.17], [-6.281, 8.817, 12.172], [-3.759, 12.387, 12.176], [-5.325, 5.779, 12.577], [4.625, 2.907, 13.462], [-8.172, 9.63, 13.465], [-4.302, 9.023, 13.483], [-0.773, 8.289, 13.582], [-2.915, 6.53, 13.917], [0.623, 3.577, 14.01], [-2.947, 3.975, 14.108], [2.365, 1.541, 14.13], [1.191, 6.11, 14.254], [-6.425, 7.373, 14.235], [-1.305, 2.066, 14.409], [-4.071, 11.676, 14.371], [-6.226, 10.253, 15.294], [-10.04, 10.802, 15.317], [-2.367, 9.64, 15.317], [2.828, 4.148, 15.399], [-1.056, 4.794, 15.458], [-4.896, 5.289, 15.444], [-4.498, 8.039, 16.05], [-5.965, 12.953, 16.09], [-0.786, 7.406, 16.047], [-8.302, 8.702, 16.103], [0.669, 2.602, 16.299], [3.085, 6.723, 16.363], [-0.398, 10.167, 17.063], [-2.876, 5.944, 17.105], [-4.233, 10.796, 17.076], [4.821, 4.721, 17.156], [-8.04, 11.378, 17.066], [0.95, 5.344, 17.159], [-3.935, 13.498, 18.009], [-6.366, 9.266, 17.988], [2.676, 3.271, 18.032], [1.28, 8.023, 18.06], [-1.152, 3.812, 18.055], [-2.543, 8.674, 17.989], [-2.255, 11.36, 18.89], [-4.665, 7.137, 18.852], [-6.066, 11.953, 18.889], [2.989, 5.918, 18.997], [0.549, 1.714, 18.968], [-0.857, 6.536, 18.89], [4.655, 3.796, 19.866], [-8.192, 10.413, 19.816], [0.855, 4.436, 19.859], [-0.564, 9.254, 19.779], [-2.94, 5.003, 19.828], [-4.391, 9.823, 19.812], [-4.091, 12.508, 20.712], [-6.534, 8.308, 20.731], [2.51, 2.284, 20.777], [1.161, 7.129, 20.728], [-1.248, 2.878, 20.796], [-2.649, 7.714, 20.704], [2.861, 4.992, 21.701], [0.386, 0.728, 21.67], [-0.932, 5.593, 21.646], [-2.412, 10.388, 21.609], [-4.78, 6.217, 21.466], [-6.237, 10.996, 21.641]]}}, {"contact_face": "(111)", "contact_strains_percent": [-1.9, -3.3], "area_angstrom2": 105.4, "formula": "Al46Cd49S58Ti49", "electron_barrier_eV": 0.15, "hole_barrier_eV": 2.01, "interface_energy_J_per_m2": -0.0, "rough_electron_barrier_at_the_opposite_face_eV": -0.31, "depth_of_the_deepest_atom_whose_bonding_differs_from_the_bulks_angstrom": 4.1, "k_mesh": [4, 4, 1], "largest_force_eV_per_angstrom": 0.042, "relaxation_settled": true, "thickest_mixed_layer_angstrom": 0.7, "contact_atoms": 95, "contact_atoms_over_3.6_angstrom_from_the_semiconductors": 56, "structure_from_the_learned_potential": {"lattice_angstrom": [[8.341, 7.223, 0.0], [-10.426, 3.612, 0.0], [3.468, -0.271, 38.707]], "species": ["Al", "Al", "Al", "Al", "Al", "Ti", "Ti", "Al", "Al", "Ti", "Ti", "Ti", "Ti", "Ti", "Al", "Ti", "Al", "Al", "Al", "Al", "Al", "Al", "Al", "Ti", "Ti", "Al", "Ti", "Ti", "Ti", "Ti", "Ti", "Ti", "S", "S", "S", "S", "S", "S", "S", "S", "Ti", "Cd", "Cd", "Cd", "Cd", "Cd", "Cd", "Cd", "S", "S", "S", "S", "S", "S", "S", "Cd", "Cd", "Cd", "Cd", "Cd", "Cd", "Cd", "S", "S", "S", "S", "S", "S", "S", "Cd", "Cd", "Cd", "Cd", "Cd", "Cd", "Cd", "S", "S", "S", "S", "S", "S", "S", "Cd", "Cd", "Cd", "Cd", "Cd", "Cd", "Cd", "S", "S", "S", "S", "S", "S", "S", "Cd", "Cd", "Cd", "Cd", "Cd", "Cd", "Cd", "S", "S", "S", "S", "S", "S", "S", "Cd", "Cd", "Cd", "Cd", "Cd", "Cd", "Cd", "S", "S", "S", "S", "S", "S", "S", "Cd", "Cd", "Cd", "Cd", "Cd", "Cd", "Cd", "S", "S", "S", "S", "S", "S", "Ti", "Ti", "Ti", "Ti", "Ti", "Al", "Ti", "Ti", "Al", "Al", "Ti", "Al", "Al", "Al", "S", "S", "Ti", "Ti", "Ti", "Al", "Ti", "Ti", "Al", "Ti", "Al", "Al", "Al", "Ti", "Ti", "Al", "Al", "Al", "Ti", "Al", "Ti", "Al", "Ti", "Al", "Ti", "Al", "Ti", "Al", "Ti", "Al", "Ti", "Al", "Ti", "Al", "Ti", "Al", "Ti", "Al", "Ti", "Al", "Ti", "Al", "Ti", "Al", "Ti", "Al", "Ti", "Al", "Ti", "Al"], "cartesian_positions_angstrom": [[-4.85, 7.131, -15.42], [0.351, 5.339, -15.428], [-6.957, 5.328, -15.409], [-2.769, 8.954, -15.408], [-3.824, 1.72, -15.418], [5.066, 6.238, -15.46], [2.957, 4.408, -15.464], [2.441, 7.138, -15.412], [-1.732, 3.521, -15.354], [-2.233, 6.244, -15.415], [-4.348, 4.406, -15.411], [-0.155, 8.03, -15.392], [-6.418, 2.612, -15.393], [0.882, 2.617, -15.382], [-9.03, 3.524, -15.307], [-1.206, 0.8, -15.371], [3.554, 5.856, -13.295], [-3.762, 5.873, -13.218], [1.387, 4.167, -13.179], [5.537, 7.746, -13.146], [-5.934, 4.148, -13.122], [-1.754, 7.782, -13.129], [-0.629, 2.244, -13.107], [-6.377, 6.824, -13.092], [-4.335, 8.6, -13.087], [0.395, 9.485, -13.099], [0.914, 6.826, -13.023], [-1.195, 5.01, -13.02], [2.958, 8.598, -13.015], [-3.289, 3.205, -12.997], [1.93, 1.43, -12.946], [8.162, 6.822, -12.918], [-1.564, 3.34, -11.323], [2.768, 6.784, -11.301], [-0.779, 6.69, -11.321], [-5.03, 3.012, -11.284], [-4.611, 6.856, -11.284], [2.424, 3.233, -11.254], [-8.828, 3.337, -11.236], [6.258, 6.547, -11.187], [4.278, 4.951, -10.782], [-6.312, 3.635, -9.089], [0.012, 7.222, -8.935], [-2.137, 10.789, -9.102], [-2.065, 3.619, -8.816], [-4.025, 7.132, -8.666], [2.021, 3.513, -8.645], [4.137, 7.48, -8.904], [4.201, 4.876, -8.228], [2.009, 8.484, -8.084], [-2.045, 8.462, -8.07], [-2.044, 1.197, -8.08], [-4.19, 4.738, -8.062], [-8.358, 4.722, -8.062], [0.019, 4.839, -8.049], [-8.341, 4.816, -5.5], [4.17, 4.816, -5.5], [-4.17, 4.816, -5.5], [-2.085, 8.427, -5.5], [-2.085, 1.204, -5.5], [0.0, 4.816, -5.5], [2.085, 8.427, -5.5], [-6.256, 3.612, -4.666], [-4.17, 7.223, -4.666], [-2.085, 3.612, -4.666], [0.0, 7.223, -4.666], [0.0, 0.0, -4.666], [2.085, 3.612, -4.666], [4.17, 7.223, -4.666], [-6.256, 3.612, -2.112], [-4.17, 7.223, -2.112], [-2.085, 3.612, -2.112], [0.0, 7.223, -2.112], [0.0, 0.0, -2.112], [2.085, 3.612, -2.112], [4.17, 7.223, -2.112], [-8.341, 4.816, -1.277], [4.17, 4.816, -1.277], [-4.17, 4.816, -1.277], [-2.085, 8.427, -1.277], [-2.085, 1.204, -1.277], [0.0, 4.816, -1.277], [2.085, 8.427, -1.277], [-8.341, 4.816, 1.277], [4.17, 4.816, 1.277], [-4.17, 4.816, 1.277], [-2.085, 8.427, 1.277], [-2.085, 1.204, 1.277], [0.0, 4.816, 1.277], [2.085, 8.427, 1.277], [-6.256, 3.612, 2.112], [-4.17, 7.223, 2.112], [-2.085, 3.612, 2.112], [0.0, 7.223, 2.112], [0.0, 0.0, 2.112], [2.085, 3.612, 2.112], [4.17, 7.223, 2.112], [-6.256, 3.612, 4.666], [-4.17, 7.223, 4.666], [-2.085, 3.612, 4.666], [0.0, 7.223, 4.666], [0.0, 0.0, 4.666], [2.085, 3.612, 4.666], [4.17, 7.223, 4.666], [-8.341, 4.816, 5.5], [4.17, 4.816, 5.5], [-4.17, 4.816, 5.5], [-2.085, 8.427, 5.5], [-2.085, 1.204, 5.5], [0.0, 4.816, 5.5], [2.085, 8.427, 5.5], [-4.194, 4.781, 7.989], [-8.344, 4.83, 7.993], [-2.136, 8.447, 8.011], [-0.075, 4.828, 8.049], [-2.048, 1.21, 8.054], [2.132, 8.424, 8.068], [4.146, 4.774, 8.08], [-4.167, 7.173, 8.856], [-0.021, 7.267, 8.814], [-6.273, 3.618, 8.885], [-10.387, 3.606, 8.904], [1.991, 3.61, 8.914], [4.242, 7.202, 8.955], [-2.13, 3.611, 8.956], [-0.413, 7.915, 11.205], [-4.441, 6.294, 11.25], [-9.346, 3.489, 11.229], [-6.642, 4.409, 11.32], [-2.592, 4.115, 11.361], [1.752, 3.289, 11.402], [4.727, 7.047, 11.403], [4.149, 4.483, 11.797], [-3.223, 9.047, 12.104], [-0.693, 1.769, 12.149], [-4.546, 2.401, 12.188], [-0.405, 5.382, 12.238], [1.969, 7.343, 12.326], [3.537, 3.241, 13.738], [1.237, 1.635, 13.798], [7.408, 7.204, 13.816], [5.375, 5.317, 13.82], [-4.415, 4.186, 13.72], [-0.379, 9.774, 13.915], [0.2, 7.104, 13.972], [2.254, 9.097, 13.979], [-2.316, 8.067, 14.015], [-1.549, 2.786, 14.017], [-2.046, 5.396, 14.008], [4.805, 8.084, 14.016], [0.808, 4.33, 14.029], [2.825, 6.148, 14.092], [-4.402, 6.561, 14.322], [-6.847, 4.362, 14.356], [-2.962, 2.346, 16.218], [-1.897, 9.584, 16.244], [-5.986, 5.896, 16.252], [-0.332, 1.44, 16.188], [-0.8, 4.142, 16.279], [3.294, 7.727, 16.295], [5.911, 6.839, 16.229], [1.231, 5.935, 16.324], [3.861, 4.982, 16.258], [1.816, 3.203, 16.254], [0.704, 8.639, 16.296], [-3.93, 7.777, 16.358], [-8.163, 4.118, 16.372], [-1.346, 6.847, 16.336], [-5.503, 3.186, 16.396], [-3.394, 4.994, 16.411], [0.21, 2.92, 18.608], [-2.405, 3.821, 18.63], [-5.021, 4.74, 18.646], [-7.61, 5.644, 18.626], [2.28, 4.741, 18.624], [-0.332, 5.638, 18.643], [-2.936, 6.553, 18.659], [-5.543, 7.441, 18.616], [4.37, 6.537, 18.615], [1.758, 7.454, 18.643], [-0.855, 8.367, 18.626], [-3.452, 9.267, 18.616], [-1.886, 1.129, 18.58], [-4.483, 2.025, 18.636], [-7.102, 2.931, 18.66], [-9.713, 3.84, 18.628], [1.23, 1.746, 20.981], [-1.382, 2.641, 20.955], [-3.993, 3.542, 20.986], [-6.594, 4.45, 20.994], [3.306, 3.544, 20.967], [0.702, 4.449, 20.966], [-1.909, 5.351, 20.969], [-4.519, 6.25, 20.966], [5.395, 5.354, 20.944], [2.79, 6.259, 20.961], [0.181, 7.164, 20.959], [-2.423, 8.066, 20.95], [7.479, 7.162, 20.934], [4.879, 8.061, 20.955], [2.275, 8.971, 20.994], [-0.334, 9.876, 20.966]]}, "structure_relaxed_in_r2scan": {"lattice_angstrom": [[8.341, 7.223, 0.0], [-10.426, 3.612, 0.0], [3.466, -0.283, 38.677]], "species": ["Al", "Al", "Al", "Al", "Al", "Ti", "Ti", "Al", "Al", "Ti", "Ti", "Ti", "Ti", "Ti", "Al", "Ti", "Al", "Al", "Al", "Al", "Al", "Al", "Al", "Ti", "Ti", "Al", "Ti", "Ti", "Ti", "Ti", "Ti", "Ti", "S", "S", "S", "S", "S", "S", "S", "S", "Ti", "Cd", "Cd", "Cd", "Cd", "Cd", "Cd", "Cd", "S", "S", "S", "S", "S", "S", "S", "Cd", "Cd", "Cd", "Cd", "Cd", "Cd", "Cd", "S", "S", "S", "S", "S", "S", "S", "Cd", "Cd", "Cd", "Cd", "Cd", "Cd", "Cd", "S", "S", "S", "S", "S", "S", "S", "Cd", "Cd", "Cd", "Cd", "Cd", "Cd", "Cd", "S", "S", "S", "S", "S", "S", "S", "Cd", "Cd", "Cd", "Cd", "Cd", "Cd", "Cd", "S", "S", "S", "S", "S", "S", "S", "Cd", "Cd", "Cd", "Cd", "Cd", "Cd", "Cd", "S", "S", "S", "S", "S", "S", "S", "Cd", "Cd", "Cd", "Cd", "Cd", "Cd", "Cd", "S", "S", "S", "S", "S", "S", "Ti", "Ti", "Ti", "Ti", "Ti", "Al", "Ti", "Ti", "Al", "Al", "Ti", "Al", "Al", "Al", "S", "S", "Ti", "Ti", "Ti", "Al", "Ti", "Ti", "Al", "Ti", "Al", "Al", "Al", "Ti", "Ti", "Al", "Al", "Al", "Ti", "Al", "Ti", "Al", "Ti", "Al", "Ti", "Al", "Ti", "Al", "Ti", "Al", "Ti", "Al", "Ti", "Al", "Ti", "Al", "Ti", "Al", "Ti", "Al", "Ti", "Al", "Ti", "Al", "Ti", "Al", "Ti", "Al", "Ti", "Al"], "cartesian_positions_angstrom": [[-4.867, 7.15, -15.433], [0.344, 5.34, -15.417], [-6.963, 5.34, -15.387], [-2.78, 8.962, -15.383], [-3.834, 1.725, -15.407], [5.04, 6.265, -15.445], [2.926, 4.43, -15.45], [2.427, 7.152, -15.42], [-1.744, 3.535, -15.364], [-2.247, 6.268, -15.4], [-4.371, 4.428, -15.405], [-0.184, 8.05, -15.382], [-6.432, 2.636, -15.382], [0.865, 2.637, -15.365], [-9.043, 3.536, -15.31], [-1.236, 0.819, -15.343], [3.539, 5.863, -13.279], [-3.774, 5.886, -13.221], [1.393, 4.158, -13.163], [5.53, 7.737, -13.124], [-5.918, 4.144, -13.115], [-1.757, 7.763, -13.11], [-0.625, 2.241, -13.067], [-6.382, 6.836, -13.085], [-4.341, 8.604, -13.076], [0.402, 9.473, -13.095], [0.89, 6.813, -13.053], [-1.181, 4.998, -13.028], [2.961, 8.596, -13.035], [-3.291, 3.185, -13.022], [1.937, 1.422, -12.928], [8.164, 6.82, -12.91], [-1.602, 3.364, -11.318], [2.715, 6.769, -11.313], [-0.781, 6.677, -11.306], [-5.023, 3.008, -11.278], [-4.588, 6.824, -11.28], [2.403, 3.211, -11.248], [-8.805, 3.284, -11.237], [6.295, 6.557, -11.167], [4.304, 4.985, -10.829], [-6.328, 3.626, -9.099], [0.03, 7.247, -8.935], [-2.15, 10.794, -9.137], [-2.074, 3.618, -8.796], [-4.038, 7.146, -8.707], [2.03, 3.538, -8.686], [4.17, 7.443, -8.997], [4.199, 4.858, -8.175], [2.051, 8.474, -8.067], [-2.047, 8.465, -8.052], [-2.046, 1.198, -8.051], [-4.203, 4.746, -8.039], [-8.374, 4.73, -8.05], [0.013, 4.849, -8.026], [-8.341, 4.816, -5.5], [4.17, 4.816, -5.5], [-4.17, 4.816, -5.5], [-2.085, 8.427, -5.5], [-2.085, 1.204, -5.5], [0.0, 4.816, -5.5], [2.085, 8.427, -5.5], [-6.256, 3.612, -4.666], [-4.17, 7.223, -4.666], [-2.085, 3.612, -4.666], [0.0, 7.223, -4.666], [0.0, 0.0, -4.666], [2.085, 3.612, -4.666], [4.17, 7.223, -4.666], [-6.256, 3.612, -2.112], [-4.17, 7.223, -2.112], [-2.085, 3.612, -2.112], [0.0, 7.223, -2.112], [0.0, 0.0, -2.112], [2.085, 3.612, -2.112], [4.17, 7.223, -2.112], [-8.341, 4.816, -1.277], [4.17, 4.816, -1.277], [-4.17, 4.816, -1.277], [-2.085, 8.427, -1.277], [-2.085, 1.204, -1.277], [0.0, 4.816, -1.277], [2.085, 8.427, -1.277], [-8.341, 4.816, 1.277], [4.17, 4.816, 1.277], [-4.17, 4.816, 1.277], [-2.085, 8.427, 1.277], [-2.085, 1.204, 1.277], [0.0, 4.816, 1.277], [2.085, 8.427, 1.277], [-6.256, 3.612, 2.112], [-4.17, 7.223, 2.112], [-2.085, 3.612, 2.112], [0.0, 7.223, 2.112], [0.0, 0.0, 2.112], [2.085, 3.612, 2.112], [4.17, 7.223, 2.112], [-6.256, 3.612, 4.666], [-4.17, 7.223, 4.666], [-2.085, 3.612, 4.666], [0.0, 7.223, 4.666], [0.0, 0.0, 4.666], [2.085, 3.612, 4.666], [4.17, 7.223, 4.666], [-8.341, 4.816, 5.5], [4.17, 4.816, 5.5], [-4.17, 4.816, 5.5], [-2.085, 8.427, 5.5], [-2.085, 1.204, 5.5], [0.0, 4.816, 5.5], [2.085, 8.427, 5.5], [-4.194, 4.81, 8.008], [-8.359, 4.83, 8.005], [-2.117, 8.478, 8.032], [-0.074, 4.827, 8.066], [-2.021, 1.216, 8.073], [2.156, 8.459, 8.103], [4.133, 4.794, 8.113], [-4.168, 7.205, 8.835], [-0.001, 7.267, 8.768], [-6.28, 3.662, 8.886], [-10.374, 3.615, 8.949], [1.986, 3.609, 8.912], [4.261, 7.221, 8.959], [-2.139, 3.623, 8.945], [-0.354, 7.913, 11.187], [-4.328, 6.396, 11.299], [-9.287, 3.44, 11.334], [-6.584, 4.522, 11.346], [-2.606, 4.089, 11.394], [1.74, 3.194, 11.422], [4.85, 7.112, 11.431], [4.096, 4.543, 11.822], [-3.228, 9.007, 12.117], [-0.702, 1.749, 12.123], [-4.684, 2.488, 12.093], [-0.383, 5.366, 12.223], [2.025, 7.316, 12.325], [3.624, 3.114, 13.669], [1.236, 1.626, 13.847], [7.386, 7.204, 13.812], [5.375, 5.292, 13.836], [-4.47, 4.233, 13.655], [-0.35, 9.774, 13.986], [0.223, 7.1, 13.911], [2.3, 9.078, 13.973], [-2.301, 8.072, 14.014], [-1.572, 2.767, 13.977], [-2.057, 5.39, 13.988], [4.797, 8.033, 14.036], [0.785, 4.329, 14.023], [2.823, 6.112, 14.086], [-4.377, 6.552, 14.332], [-6.865, 4.314, 14.38], [-2.979, 2.331, 16.18], [-1.899, 9.584, 16.241], [-6.007, 5.892, 16.224], [-0.343, 1.423, 16.197], [-0.802, 4.101, 16.25], [3.304, 7.702, 16.3], [5.91, 6.825, 16.222], [1.209, 5.931, 16.315], [3.852, 4.975, 16.257], [1.804, 3.201, 16.258], [0.702, 8.641, 16.275], [-3.932, 7.762, 16.375], [-8.168, 4.126, 16.431], [-1.357, 6.838, 16.301], [-5.518, 3.18, 16.375], [-3.409, 4.99, 16.384], [0.207, 2.902, 18.6], [-2.42, 3.814, 18.608], [-5.035, 4.741, 18.619], [-7.622, 5.641, 18.63], [2.283, 4.736, 18.609], [-0.341, 5.618, 18.619], [-2.94, 6.544, 18.653], [-5.548, 7.44, 18.604], [4.375, 6.535, 18.616], [1.758, 7.443, 18.628], [-0.848, 8.34, 18.6], [-3.45, 9.257, 18.62], [-1.891, 1.117, 18.564], [-4.491, 2.024, 18.622], [-7.106, 2.924, 18.669], [-9.723, 3.827, 18.641], [1.216, 1.739, 20.976], [-1.395, 2.636, 20.932], [-4.01, 3.549, 20.975], [-6.605, 4.443, 20.982], [3.305, 3.536, 20.943], [0.699, 4.443, 20.941], [-1.924, 5.352, 20.947], [-4.529, 6.244, 20.945], [5.385, 5.353, 20.931], [2.78, 6.249, 20.943], [0.175, 7.157, 20.935], [-2.428, 8.065, 20.928], [7.467, 7.162, 20.914], [4.866, 8.061, 20.939], [2.263, 8.964, 20.984], [-0.345, 9.867, 20.955]]}}], "notes_on_the_results": {"notes": ["in cells 1, 2 and 3 the two interfaces together are rich in the semiconductor's anions, as the search could choose among a face's endings and add atoms; a real contact with fewer to draw on could have another barrier", "at electron barriers under 0.18 eV the Fermi level is inside r²SCAN's own conduction band, whose electrons may hold the barrier up", "a negative interface energy may mean that the two crystals gain by reacting, or may come from where a free chemical potential was put in its range. The barrier is that of the arrangements found, and another search could give a different one", "the search could add or remove atoms at the chemical potentials given, as if from a reservoir, and the interface energy includes what that gained; had the two crystals been their only source, with pure elements left over, the same cells would give 0.71 J/m², or less if those elements reacted in turn", "the calculated gap is 0.2 to 0.4 eV narrower than the measured one"]}, "run_times": ["structure search with the learned potential PET-MAD, 5 runs (160 to 202 atoms): 1,070 to 1,503 s each on 16 vCPUs (AMD EPYC).", "r²SCAN relaxation in our DFT code, 3 runs (175 to 202 atoms): 481 to 647 s each on 16 vCPUs (AMD EPYC).", "r²SCAN single point in our DFT code (175 atoms): 538 s on 60 vCPUs (AMD EPYC).", "r²SCAN single point in our DFT code (189 atoms): 300 s on 16 vCPUs (AMD EPYC).", "r²SCAN single point in our DFT code (202 atoms): 255 s on 60 vCPUs (AMD EPYC)."]}